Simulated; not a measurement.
{"formula": "Cs2NaFeCl6", "space_group": "Fm-3m", "property": "the band gap in LAK, TASK, mTASK or HLE17, semilocal stand-ins for a hybrid", "method": {"name": "a meta-GGA made for gaps, starting from the crystal as relaxed in r²SCAN+U+rVV10 (U = 2.5 eV on Fe)", "program": "VASP 6.6.1", "settings": {"functional": "mTASK"}, "run_in": "mTASK", "in_general": "Each meta-GGA is self-consistent on the ground state's structure and magnetic order, without spin–orbit coupling. In our tests against measured gaps, mean errors for s–p semiconductors and wide-gap insulators were: TASK +0.1 and −0.5 eV, mTASK +0.4 and +0.5, LAK −0.2 and −2.4, HLE17 −0.3 and −1.7, and r²SCAN −0.6 and −2.5. All were low for oxides with empty d shells, and TASK averaged −0.7 in oxides and fluorides. VASP gives the levels, and our own scripts find the band edges. Any check in GPAW calls Libxc through a wrapper of our own for LAK and HLE17, and makes some of its PAW files afresh."}, "values": {"band_gap_in_mTASK_in_eV": 2.83, "excess_of_the_least_direct_gap_over_the_band_gap_in_mTASK_in_eV": 0.01}, "structure": {"cell": {"a": 10.265}, "sites": [["Cs", "8c", 0.25, 0.25, 0.25], ["Na", "4a", 0, 0, 0], ["Fe", "4b", 0.5, 0.5, 0.5], ["Cl", "24e", 0.2664, 0, 0]], "relaxed_in": "r²SCAN+U+rVV10 (U = 2.5 eV on Fe)", "starting_structure": "a measured one from the Crystallography Open Database"}, "notes_on_the_results": {"notes": ["Band gap in mTASK, by VASP, on the structure and in the magnetic order that r²SCAN+U+rVV10 gave: 2.83 eV, indirect. The least direct gap is 2.84 eV. That is in the zone of the magnetic cell, which is twice as large as the crystal's primitive cell and folds its bands.", "Band gap in r²SCAN+U+rVV10 itself, by our DFT code in the ground state: 2.33 eV, direct.", "Moments within atomic spheres in mTASK: Fe 4.19 μB (r²SCAN+U+rVV10 has 4.09)."]}, "run_times": {"this_calculation": ["VASP, mTASK ground state and band-edge search, including its r²SCAN start (20 atoms, 36 k-points, spin-polarised): 31 min on 16 vCPUs (Intel Xeon)."]}}